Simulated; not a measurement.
{"formula": "CdInPSe", "space_group": "R3m", "property": "point defect", "of": {"defect": "P on Se's site"}, "method": {"name": "r²SCAN+rVV10 supercell at one k-point, searched from several starting structures in PBEsol, corrected for its size, and set against HSE06's band edges", "program": "VASP 6.6.1, with our DFT code for the band edges and the permittivity, and pydefect 0.10.1 for the correction"}, "notes": ["Charges from +1 to −1 were calculated, in a supercell of 48 atoms whose images lie 11.2 Å apart. There, at one mean-value k-point, away from Γ, VASP relaxed ten defect structures with PBEsol, and then, with r²SCAN+rVV10, the best at each charge that the defect held. A relaxation stops, often at its first step in the second functional, once it is predicted to gain under 4 meV more in the first or 8 meV in the second, and that gain is counted. One that runs out of steps may have up to 50 meV left. The size correction (after Kumagai and Oba) uses a static permittivity of 11.3 to 11.4 by axis.", "Only the nearest neighbours are listed, so longer bonds may be left out."], "caution": "The crystal's structure or ground state is in some doubt; see the notes after the results.", "values": {"host_band_gap_eV": 1.36, "stable_charges": [0, -1], "transition_levels": [{"charges": "0/-1", "above_valence_band_eV": 0.05, "below_conduction_band_eV": 1.31, "kind": "shallow acceptor"}], "formation_energy_with_fermi_level_at_valence_band_top_eV": {"+1": 1.34, "0": 1.25, "-1": 1.29}, "formation_energy_with_fermi_level_in_mid_gap_eV": 0.61, "growth_for_these_energies": {"favours_the_defect": "most", "chemical_potentials_from_elements_at_0_K_eV": {"P": -0.24, "Se": -1.41}, "in_equilibrium_with": ["the phases into which the crystal would decompose, in its place", "solid CdSe from the Materials Project", "solid CdP₂ from the Materials Project", "solid Cd₃P₂ from the Materials Project"]}, "opposite_growth": {"chemical_potentials_from_elements_at_0_K_eV": {"P": -0.32, "Se": -0.93}, "in_equilibrium_with": ["the phases into which the crystal would decompose, in its place", "solid InP from the Materials Project", "solid InSe from the Materials Project"], "adds_to_formation_energy_eV": 0.56}}, "structure": {"cell": {"a": 4.211, "c": 20.953}, "sites": [["Cd", "3a", 0, 0, 0], ["In", "3a", 0, 0, 0.4903], ["P", "3a", 0, 0, 0.1207], ["Se", "3a", 0, 0, 0.6165]], "relaxed_in": "r²SCAN+rVV10", "starting_structure": "a calculated one, made by putting other elements into a structure from the Materials Project or the Crystallography Open Database and relaxing it with the learned potential PET-OMat"}, "ground_state": {"method": "r²SCAN+rVV10", "program": "our DFT code", "energy_above_hull_meV_per_atom": 18, "magnetic_order": "none"}, "notes_on_the_results": {"notes": ["Aligned by the mean electrostatic potential, HSE06's valence-band top lies 0.24 eV below r²SCAN+rVV10's, and its conduction-band bottom 0.17 eV above r²SCAN+rVV10's, whose gap is 0.96 eV with the supercell's settings. Unless it is said below, a deep level stays put while those edges move, so its depth changes by that edge's shift.", "The level (0/−1) is shallow: no deeper state of its hole was found by a search that began in PBEsol, and a hydrogen-like model with a calculated band mass of 0.44 free-electron masses binds it by roughly 0.046 eV. No positive state was found to be stable in the gap (though the crossing (+1/−1) lies only 0.02 eV inside the valence band).", "At a charge of −1, it has 3 Cd at 2.49 Å and 1 In at 2.50 Å, where Se had 1 In at 2.64 Å and 3 Cd at 2.65 Å.", "At a charge of +1 it or the atoms near it can rearrange, but the best such structure that was found misses being stable by 0.09 eV where it comes nearest: it has 1 Se at 2.38 Å, 2 Cd at 2.55 Å and 1 In at 2.58 Å, where Se had 1 In at 2.64 Å and 3 Cd at 2.65 Å (of which 1 Cd is now 3.65 Å away), and lies 0.9 Å off the site, and one Se atom has moved 1.0 Å towards the defect's site.", "These energies put the crystal 18 meV per atom above its competing phases of other formulas, which is within the functional's error, so it is taken as level with them, which narrows the chemical potentials' range or fixes them.", "With the Fermi level less than 0.07 eV below the conduction-band bottom its energy is below zero, so it would form until it had pushed the Fermi level back.", "The remaining notes are on the crystal's structure and ground state.", "At its size, the gap in r²SCAN+rVV10 is typically 20 to 40% too narrow, by our tests, and can be under half the real one."], "on_the_method": {"known_error": "This sort of defect wasn't checked systematically, but donors' levels deeper than 0.1 eV were 0.4 eV from measured ones on average, and anion vacancies' 0.6 eV; formation energies were 0.5 eV off for Schottky and Frenkel pairs, nearly all in halides, and a like calculation of neutral oxygen vacancies was 0.8 eV off."}}, "run_times": {"this_property": ["Our DFT code, r²SCAN single point, 2 runs (4 atoms): 6 s (108 k-points) and 8 s (392 k-points) on 4 vCPUs (AMD EPYC).", "Our DFT code, r²SCAN single point with band energies, 5 runs (4 atoms): from 7 s (242 k-points, bands at 12 k-points) to 17 s (242 k-points, bands at 150 k-points) on 4 vCPUs (AMD EPYC), summing to 50 s.", "Our DFT code, HSE06 single point with band energies (4 atoms, 196 k-points, bands at 1 k-point): 36 s on 16 vCPUs (AMD EPYC).", "Our DFT code, r²SCAN DFPT Γ-point phonons, permittivity and Born charges with their ground state (4 atoms, 242 k-points, 1,323-point k-mesh for the density and further k-points of its own for the field's response): 41 s on 16 vCPUs (AMD EPYC).", "pydefect, finite-size charge corrections, 9 runs: 2 to 3 s each on 4 vCPUs (AMD EPYC), summing to 25 s.", "Its runs, timed or not, include those on the perfect crystal, and any on an element, but not those behind its hull of competing phases."]}}